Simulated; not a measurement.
{"formula": "RuSi4P4", "space_group": "P1", "property": "infrared spectrum", "method": {"name": "r²SCAN, from the harmonic vibrations at Γ and the Born charges", "program": "dft", "known_error": "In our tests of r²SCAN on 200 measured infrared and Raman lines of 41 crystals, half of the frequencies were within 1.6% and nine in ten within 7%, soft ones worst, but no intensity was compared with a measurement."}, "notes": ["By symmetry, the optical modes are 24A, seen in both Raman and infrared spectra.", "Only a few kinds of bond are examined in naming a mode's motion, so it may also stretch others.", "The lines are at their harmonic, transverse frequencies. Stability away from Γ wasn't calculated. Intensities are areas, averaged over directions and for a mole of the formula as it's written. A relative one has the largest as 100. Only the main shares of the kinetic energy are given.", "The remaining notes are on the crystal's structure and ground state.", "The gap in r²SCAN is typically 20 to 30% too narrow, by our tests."], "caution": "Some of these results are doubtful; see the notes after them.", "structure": {"cell": {"a": 4.952, "b": 5.652, "c": 6.181, "alpha": 85.5, "beta": 68.24, "gamma": 70.65}, "sites": [["Ru", "1a", 0, 0, 0], ["Si", "1a", 0.2375, 0.3455, 0.4333], ["Si", "1a", 0.3599, 0.5967, 0.8812], ["Si", "1a", 0.6713, 0.777, 0.2267], ["Si", "1a", 0.845, 0.974, 0.6902], ["P", "1a", 0.1609, 0.0181, 0.3199], ["P", "1a", 0.3425, 0.2297, 0.7592], ["P", "1a", 0.6209, 0.4132, 0.1237], ["P", "1a", 0.7677, 0.6447, 0.5643]], "relaxed_in": "r²SCAN", "starting_structure": "a calculated one from the Materials Project"}, "values": {"infrared_active_lines": 24, "strongest_line_cm-1": 491, "its_intensity_km_per_mol": 400, "total_intensity_km_per_mol": 3255, "highest_polar_longitudinal_frequency_cm-1": 534, "lines": [{"frequency_cm-1": 202, "symmetry": "A", "relative_intensity": 19, "raman_active": true, "kinetic_energy": "Si 43%, P 36%, Ru 21%"}, {"frequency_cm-1": 211, "symmetry": "A", "relative_intensity": 25, "raman_active": true, "kinetic_energy": "Si 37%, P 32%, Ru 31%"}, {"frequency_cm-1": 225, "symmetry": "A", "relative_intensity": 2, "raman_active": true, "kinetic_energy": "Si 50%, P 48%"}, {"frequency_cm-1": 228, "symmetry": "A", "relative_intensity": 5, "raman_active": true, "kinetic_energy": "Si 52%, P 45%"}, {"frequency_cm-1": 230, "symmetry": "A", "relative_intensity": 31, "raman_active": true, "kinetic_energy": "Ru 39%, Si 35%, P 25%"}, {"frequency_cm-1": 247, "symmetry": "A", "relative_intensity": 33, "raman_active": true, "kinetic_energy": "Si 41%, P 37%, Ru 21%"}, {"frequency_cm-1": 256, "symmetry": "A", "relative_intensity": 8, "raman_active": true, "kinetic_energy": "P 52%, Si 44%"}, {"frequency_cm-1": 267, "symmetry": "A", "relative_intensity": 48, "raman_active": true, "kinetic_energy": "P 43%, Si 33%, Ru 24%"}, {"frequency_cm-1": 289, "symmetry": "A", "relative_intensity": 33, "raman_active": true, "kinetic_energy": "P 47%, Si 29%, Ru 23%"}, {"frequency_cm-1": 297, "symmetry": "A", "relative_intensity": 19, "raman_active": true, "kinetic_energy": "P 61%, Si 33%"}, {"frequency_cm-1": 308, "symmetry": "A", "relative_intensity": 44, "raman_active": true, "kinetic_energy": "P 44%, Si 30%, Ru 27%"}, {"frequency_cm-1": 357, "symmetry": "A", "relative_intensity": 0, "raman_active": true, "kinetic_energy": "P 66%, Si 33%"}, {"frequency_cm-1": 383, "symmetry": "A", "relative_intensity": 38, "raman_active": true, "kinetic_energy": "Si 64%, P 34%"}, {"frequency_cm-1": 409, "symmetry": "A", "relative_intensity": 27, "raman_active": true, "kinetic_energy": "Si 50%, P 49%", "motion": "stretches Si–P"}, {"frequency_cm-1": 412, "symmetry": "A", "relative_intensity": 9, "raman_active": true, "kinetic_energy": "Si 51%, P 48%", "motion": "stretches Si–P"}, {"frequency_cm-1": 427, "symmetry": "A", "relative_intensity": 28, "raman_active": true, "kinetic_energy": "Si 56%, P 44%", "motion": "stretches Si–P"}, {"frequency_cm-1": 434, "symmetry": "A", "relative_intensity": 20, "raman_active": true, "kinetic_energy": "Si 50%, P 49%", "motion": "stretches Si–P"}, {"frequency_cm-1": 440, "symmetry": "A", "relative_intensity": 19, "raman_active": true, "kinetic_energy": "Si 52%, P 48%", "motion": "stretches Si–P"}, {"frequency_cm-1": 454, "symmetry": "A", "relative_intensity": 57, "raman_active": true, "kinetic_energy": "P 55%, Si 45%", "motion": "stretches Si–P"}, {"frequency_cm-1": 465, "symmetry": "A", "relative_intensity": 33, "raman_active": true, "kinetic_energy": "Si 58%, P 41%", "motion": "stretches Si–P"}, {"frequency_cm-1": 483, "symmetry": "A", "relative_intensity": 62, "raman_active": true, "kinetic_energy": "Si 55%, P 44%", "motion": "stretches Si–P"}, {"frequency_cm-1": 491, "symmetry": "A", "relative_intensity": 100, "raman_active": true, "kinetic_energy": "P 51%, Si 49%", "motion": "stretches Si–P"}, {"frequency_cm-1": 510, "symmetry": "A", "relative_intensity": 62, "raman_active": true, "kinetic_energy": "Si 55%, P 45%", "motion": "stretches Si–P"}, {"frequency_cm-1": 524, "symmetry": "A", "relative_intensity": 92, "raman_active": true, "kinetic_energy": "Si 53%, P 47%", "motion": "stretches Si–P"}]}, "ground_state": {"method": "r²SCAN", "program": "dft", "energy_above_hull_meV_per_atom": 0, "magnetic_order": "none"}, "notes_on_the_results": {"notes": ["The second strongest line, at 524 cm⁻¹, is 92% as strong as the strongest, so a small error could make them change places.", "The Born charges, as means over directions and each element's atoms, are −5.39 for Ru, 2.15 for Si and −0.80 for P. A line's dipole needn't follow from the mean Born charges, since their principal values run from −6.52 to −4.16 for Ru, from 1.38 to 2.66 for Si and from −1.80 to 0.15 for P."]}, "run_times": {"this_property": ["r²SCAN DFPT Γ-point phonons, permittivity and Born charges with their ground state (9 atoms, 120 k-points, further k-points of its own for the field's response): 59 s on 16 vCPUs (AMD EPYC)."]}}